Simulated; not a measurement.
{"formula": "C10H12CuN6S2", "space_group": "P2_1/c", "property": "refractive index and optical absorption", "method": {"name": "r²SCAN+rVV10 by independent particles, moved to HSE06's gap, without excitons, local fields, phonons or spin–orbit coupling", "program": "dft", "known_error": "We have no test on magnets, and in our tests on 54 other crystals with direct gaps over 1.2 eV, it missed the refractive index measured below the gap by 3% on average."}, "notes": ["The onsets share the error of HSE06's gap. In our tests on 44 magnetic insulators of 3d metals, HSE06 missed the measured gap, mostly an edge of absorption, by 0.7 eV on average, and was usually too wide.", "Coordinates of k are in the reciprocal axes of the conventional cell.", "The remaining notes are on the crystal's structure and ground state.", "Without a U, the gap in r²SCAN+rVV10 of a compound with moments on an open d shell can be several times too narrow.", "r²SCAN+rVV10 can choose the wrong magnetic order, or give one to a crystal that really has none."], "caution": "Some of these results are doubtful; see the notes after them.", "structure": {"cell": {"a": 5.56, "b": 14.241, "c": 8.328, "beta": 93.41}, "sites": [["Cu", "2a", 0, 0, 0], ["C", "4e", 0.0975, 0.1045, 0.3066], ["C", "4e", 0.1234, 0.1856, 0.5723], ["C", "4e", 0.2189, 0.589, 0.0504], ["C", "4e", 0.2571, 0.5419, 0.1925], ["C", "4e", 0.4442, 0.1182, 0.9392], ["N", "4e", 0.0063, 0.128, 0.4468], ["N", "4e", 0.0577, 0.5518, 0.2811], ["N", "4e", 0.2762, 0.0808, 0.9903], ["H", "4e", 0.0229, 0.2508, 0.5832], ["H", "4e", 0.1299, 0.1475, 0.6859], ["H", "4e", 0.273, 0.1263, 0.2724], ["H", "4e", 0.3056, 0.2016, 0.5398], ["H", "4e", 0.3274, 0.5989, 0.9487], ["H", "4e", 0.413, 0.5029, 0.2367], ["S", "4e", 0.3268, 0.6693, 0.6327]], "relaxed_in": "r²SCAN+rVV10", "starting_structure": "a measured one from the Crystallography Open Database"}, "values": {"refractive_index_at_long_wavelengths": 1.76, "electronic_permittivity": 3.09, "refractive_index_at_589_nm": 1.79, "refractive_index_at_589_nm_by_polarisation": {"at 33° from c": 1.68, "along b": 1.69, "at 29° from a": 1.98}, "birefringence_at_long_wavelengths": 0.268, "birefringence_at_589_nm": 0.297, "abbe_number": 30, "onset_of_direct_absorption_at_1_per_μm_eV": 3.8, "onset_above_band_gap_eV": 0.42, "onset_of_direct_absorption_at_10_per_μm_eV": 3.87, "direct_absorption_at_589_nm_per_μm": 0, "efficiency_of_an_ideal_solar_cell_0.5_μm_thick_by_direct_absorption_percent": 0.6}, "ground_state": {"method": "r²SCAN+rVV10", "program": "dft", "energy_above_hull_meV_per_atom": 213, "magnetic_order": "ferromagnetic", "kind_of_order_is_decided_in_this_method": false}, "notes_on_the_results": {"notes": ["Every transition is moved up by 1.83 eV, which makes the least direct gap 3.41 eV, as in HSE06. The band gap in HSE06 is 3.37 eV, and without phonons nothing is absorbed between the two.", "The transition across r²SCAN+rVV10's least direct gap, at the zone-boundary point k = (0.5, 0, 0), is forbidden or nearly so: its Kane energy 2|p|²/m is under 0.01 eV. The first transition at that point whose mean Kane energy is 1 eV or more lies 2.73 eV higher.", "Direct absorption that is under 1 per μm, but can still matter in a thick piece, begins at the least direct gap of 3.41 eV.", "Some polarisation reaches 1 per μm at 3.69 eV, and at 3.85 eV all of them do, a spread of 0.16 eV. The first polarisation lies at 28° from a and the last at 42° from c, 80° apart.", "Up to 10 eV, the mean ε₂, smoothed by 0.1 eV, has peaks of 0.96 at 3.9 eV and 6.5 at 7.6 eV.", "The shift exceeds the gap that it corrects, so the strength of the absorption near the edge is uncertain. Where that absorption is strong, the index is uncertain too, even at long wavelengths. In a magnet one shift for all transitions is crude, and those within an ion's own shell, which colour many such crystals, are missing. Local fields, which are strong in a molecule or a molecular ion, would lower the index most along its bonds, and can halve the birefringence.", "The remaining notes are on the crystal's structure and ground state.", "Its volume ends 9% smaller than in the measured structure from which it began. The calculation leaves out thermal and zero-point expansion.", "The magnetic order is undecided, since the lowest states are too close to rank with confidence."]}, "run_times": {"this_property": ["HSE06 single point with band energies (62 atoms, 12 k-points, bands at 6 k-points, spin-polarised): 89 s on 32 vCPUs (Intel Xeon).", "r²SCAN+rVV10 single point with independent-particle optics (62 atoms, 60 k-points, 30-point k-mesh for the optics, 269 bands, k·p interpolation between the k-points, spin-polarised): 68 s on 16 vCPUs (AMD EPYC).", "r²SCAN+rVV10 single point with independent-particle optics (62 atoms, 60 k-points, 1 k-point for the optics, 82 empty bands, spin-polarised): 2.0 min on 16 vCPUs (Intel Xeon).", "Together these used 98 vCPU-minutes."]}}